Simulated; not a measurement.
{"material": "amorphous Si₆₉Ti₁₃B₁₁Al₇ oxide", "nominal_atomic_percent": {"Al": 2.41, "B": 3.78, "O": 65.64, "Si": 23.71, "Ti": 4.47}, "how_its_cells_were_made": "The learned potential PET-MAD-S 1.6 cooled 6 melts of about 100 atoms (starting temperature 4100 to 4500 K) at 110 to 120 K/ps, with its pressure corrected to DFT's, to 45% of their starting temperature, and then to 300 K in a few ps. VASP, in r²SCAN+rVV10 without spin, then relaxed each glass's atoms and volume at 0 K. Springs kept the hot anions from pairing. So fast a quench leaves more disorder than a real glass has, and the composition may really crystallise or unmix.", "cell": "Number 6 of 6. One cell's values scatter about the glass's.", "atoms_in_the_cell": {"Al": 3, "B": 3, "O": 65, "Si": 24, "Ti": 4}, "structure": {"method": "A learned potential's quench, last relaxed in r²SCAN+rVV10 by our DFT code.", "cubic_cell_side_angstrom": 11.227, "positions_angstrom": {"Al": [[2.64, 9.19, 8.0], [8.09, 8.14, 6.02], [3.26, 10.59, 10.63]], "B": [[5.19, 1.11, 0.73], [6.84, 8.1, 9.54], [0.62, 4.11, 0.09]], "O": [[6.73, 9.09, 3.3], [10.28, 2.21, 8.61], [10.55, 7.19, 8.64], [2.31, 6.16, 4.57], [5.88, 3.58, 7.01], [4.85, 4.81, 4.88], [2.5, 6.84, 1.3], [9.77, 4.78, 8.04], [4.03, 8.21, 7.75], [8.91, 5.28, 0.08], [8.59, 11.07, 0.27], [8.49, 6.83, 7.05], [1.27, 9.21, 1.58], [4.72, 7.44, 3.71], [8.48, 4.3, 2.19], [0.65, 7.57, 10.9], [10.14, 9.38, 10.13], [8.67, 0.03, 8.96], [4.5, 9.97, 4.44], [2.54, 0.18, 2.39], [4.24, 1.35, 3.93], [3.82, 4.91, 2.19], [8.84, 1.35, 2.36], [0.88, 3.89, 7.6], [6.29, 7.01, 10.15], [4.29, 1.96, 1.38], [0.14, 4.11, 10.05], [6.14, 8.31, 5.8], [8.53, 7.61, 4.43], [6.59, 8.32, 8.21], [11.16, 7.09, 3.1], [2.63, 1.96, 7.68], [1.21, 9.04, 8.9], [9.52, 11.1, 4.32], [4.72, 0.1, 11.21], [1.91, 4.42, 0.37], [6.35, 5.18, 0.79], [4.12, 5.57, 10.81], [7.72, 2.48, 8.52], [3.13, 8.89, 10.99], [9.27, 9.06, 2.36], [6.13, 4.41, 9.5], [7.75, 6.99, 1.99], [4.63, 0.43, 6.4], [1.71, 0.04, 11.18], [6.53, 1.38, 0.92], [5.41, 6.13, 7.09], [1.85, 2.93, 5.38], [8.79, 9.66, 6.38], [0.56, 9.48, 4.28], [8.77, 2.54, 0.12], [11.18, 10.92, 6.34], [8.96, 1.07, 6.62], [7.58, 9.03, 10.21], [2.06, 9.22, 6.39], [2.16, 2.71, 2.84], [11.09, 11.18, 2.1], [3.37, 10.66, 8.84], [0.3, 4.41, 3.91], [5.22, 1.96, 8.96], [2.28, 0.15, 5.1], [10.97, 3.77, 1.11], [10.94, 6.32, 6.15], [3.37, 4.4, 7.01], [11.07, 1.89, 3.85]], "Si": [[3.9, 0.15, 4.97], [5.72, 5.55, 10.57], [9.93, 6.29, 7.46], [1.34, 10.91, 1.45], [8.08, 8.18, 3.02], [9.37, 3.88, 0.84], [1.95, 8.1, 0.47], [4.88, 4.73, 6.49], [8.74, 10.17, 10.16], [3.1, 5.39, 0.83], [3.32, 1.61, 2.62], [8.91, 1.44, 8.2], [11.22, 8.31, 9.58], [5.43, 7.72, 7.26], [1.03, 2.97, 3.99], [1.2, 10.25, 5.57], [8.12, 1.25, 0.9], [6.27, 3.14, 8.52], [10.11, 0.8, 3.15], [2.18, 3.31, 6.9], [10.85, 3.72, 8.59], [7.83, 5.55, 1.32], [5.49, 8.73, 4.27], [9.59, 10.96, 5.94]], "Ti": [[3.89, 5.83, 3.75], [4.05, 0.95, 8.02], [11.01, 8.81, 2.83], [0.5, 6.06, 4.54]]}}, "density": {"method": "The volume that VASP's r²SCAN+rVV10 gave after the learned potential's quench.", "known_error": "It was 4% from the measured density (root mean square) in 45 oxide glasses and dense films.", "g_per_cm3": 2.37}, "thermal_conductivity": {"method": "Calculated by the harmonic theory of Allen and Feldman, in r²SCAN+rVV10 without spin, by our plane-wave PAW DFT code. That relaxed the cell's atoms again at its volume, to 0.003 eV/Å, and found its force constants by perturbation theory, at 500 eV and Γ. They were interpolated to 4×4×4 wavevectors, with the long-ranged forces of the Born charges. A mode's diffusivity sums its couplings to the others by the heat flux, and we gave that sum's delta function a Gaussian's standard deviation of 1.5 meV, which is four spacings of the lower half of the modes. The modes have Bose–Einstein statistics, and the structure is frozen at every temperature. Anharmonicity, the long free paths of sound waves, any electrons' heat and a film's interfaces are left out.", "known_error": "It usually reads low, and it failed its check on films. For about 55 bulk oxide glasses at room temperature, it gave a median 0.8 of the measured value, and 0.65 to 1.1 for eight in ten. About a quarter of those were measured as diffusivities, which we multiplied by our own heat capacities. For 19 oxide and nitride films the median was 0.8 too, but that range was 0.5 to 1.6, and it predicted the changes between one laboratory's films no better than assuming none. In–Zn and In–Ga–Zn oxides read 0.45 to 0.75, and no oxide of Hf or Zr could be checked. Other temperatures are nearly unchecked, and the cold values can be much lower still, as Si₃N₄'s was at 100 K.", "at_300_k_w_per_m_k": 0.93, "along_x_y_and_z_at_300_k_w_per_m_k": [1.04, 0.948, 0.804], "by_temperature_w_per_m_k": {"100 K": 0.484, "150 K": 0.66, "200 K": 0.779, "250 K": 0.865, "300 K": 0.93, "400 K": 1.02, "500 K": 1.07, "600 K": 1.11}}, "dielectric_response": {"method": "Perturbation theory in r²SCAN+rVV10 by our DFT code, on a shifted 2×2×2 mesh, with the ions' part from the harmonic modes at Γ. One soft mode can dominate that part in a cell.", "known_error": "These weren't themselves checked against measurements. In 356 oxide cells both constants were a median 2% above those of a method in VASP, whose static constant erred by about 25% against measured oxides. That one was 1.6 to 1.8 times too high for five of nine films with much La or Zr, and only 0.4 to 0.6 of the four highest measured constants, those of Nb₂O₅, SrTa₂O₆, LaLuO₃ and a bismuth borate.", "electronic_dielectric_constant": 2.4, "static_dielectric_constant": 4.69, "mean_born_charges_e": {"Al": 2.72, "B": 2.4, "O": -1.7, "Si": 3.34, "Ti": 3.77}}, "run_times": ["r²SCAN+rVV10 relaxation, perturbation theory with a field and Allen–Feldman sums in our DFT code (99 atoms): 504 s on 16 vCPUs (AMD EPYC)."]}